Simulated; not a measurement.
{"material": "ScNiSi on Ge(111)", "family": "metallic compounds on silicon and germanium", "design": {"semiconductor": "Ge", "face": "(111)", "contact": "ScNiSi"}, "name": "ScNiSi on Ge(111)", "semiconductor": "Ge", "semiconductor_face": "(111)", "contact": "ScNiSi", "contact_structure": "relaxed from COD 1523283", "contact_space_group": "Pnma", "spin": "none, so any magnetic order is left out", "terminating_element": null, "segregated_element": null, "method": "Periodic cells of alternating semiconductor and contact, each with two interfaces and its own orientation of the contact, which takes the strain. The learned potential PET-MAD chose each cell's endings and arrangement. Our DFT code then relaxed all but the semiconductor's middle in r²SCAN (PAW, 480 eV). A barrier joins r²SCAN's Fermi level to the bulk's HSE06 band edges through the electrostatic potential in that middle, with spin–orbit coupling in the valence edge. It and the interface energy are means of the cell's two interfaces. The interface energy is against the bulk semiconductor and the strained contact, whose strain energy is the learned potential's, at the chemical potentials given, which are in the middle of any range that is left free, and against the pure element for any added atoms. That with no reservoir has each cell at the potentials that favour it least, of those that the two crystals allow. A relaxation has settled once its forces are under 0.12 eV/Å and the next step promises under 0.03 eV, or once they are under 0.35 eV/Å and two steps have gained under 0.03 eV.", "check_against_measurements": {"summary": "This method failed its comparison with measurements on such contacts. Against published barriers of 12 compound contacts on Si and Ge, half of them sputtered nitrides and most with one reading, it was 0.30 eV off (root mean square). The difference between two contacts was 0.36 eV off, which is worse than the 0.26 eV of predicting none, and had the right sign in only 7 of 18 pairs that differ by 0.2 eV or more. Three of the nitrides, including the worst miss, had an amorphous layer at the interface, which the calculation lacks, but it fails without them too. SiGe and interface energies are unchecked. So these values are this method's, and aren't known to be a real contact's.", "properties": {}}, "known_limit": "In the comparison with measurements, six of the seven contacts on Ge whose electron barriers were calculated under 0.35 eV measure 0.49 to 0.60 eV. So a low calculated electron barrier on Ge, or a high one for holes, is probably not a real contact's.", "notes": ["with one cell, the barrier is that of the arrangement found, and another search could give a different one", "every interface is clean and at 0 K; the search lets the outer 3 to 4 Å of each crystal mix, which for a reactive metal can take up most or all of the contact, as that may be only 11 Å thick", "the search is short and can miss the lowest arrangement, and the barriers have no image lowering or band bending", "the k-mesh is shifted to leave out the zone's centre, so states at a band's very edge aren't sampled; a negative barrier means that the Fermi level lies in the band, and its size is rough", "VASP supplied the band edges' small steps from the k-mesh to the true extrema, and the spin–orbit shift"], "caution": "Some of these results are doubtful; see the notes after them.", "electron_barrier_eV": -0.01, "hole_barrier_eV": 0.67, "hse06_band_gap_eV": 0.65, "interface_energy_J_per_m2": 0.04, "interface_energy_with_no_reservoir_J_per_m2": 1.09, "values_are": "means over the cells", "cells_without_a_result": 0, "barrier_standard_error_eV": 0.14, "barrier_standard_error_is": "from the 0.14 eV by which such a contact's cells usually scatter", "chemical_potentials_against_the_elements_eV": {"Ge": 0.0, "Sc": -0.92, "Ni": -0.92, "Si": -0.92}, "cells": [{"contact_face": "(100)", "contact_strains_percent": [0.6, 0.6], "area_angstrom2": 55.8, "formula": "Ge64Ni16Sc20Si16", "electron_barrier_eV": -0.01, "hole_barrier_eV": 0.67, "interface_energy_J_per_m2": 0.04, "k_mesh": [4, 4, 1], "largest_force_eV_per_angstrom": 0.064, "relaxation_settled": true, "thickest_mixed_layer_angstrom": 0.0, "contact_atoms": 52, "contact_atoms_over_3.6_angstrom_from_the_semiconductors": 40, "structure_from_the_learned_potential": {"lattice_angstrom": [[8.027, 0.0, 0.0], [-4.013, 6.951, 0.0], [3.987, -0.134, 40.349]], "species": ["Sc", "Sc", "Sc", "Sc", "Ni", "Ni", "Si", "Si", "Si", "Si", "Ni", "Ni", "Sc", "Sc", "Sc", "Sc", "Ge", "Ge", "Ge", "Ge", "Ge", "Ge", "Ge", "Ge", "Ge", "Ge", "Ge", "Ge", "Ge", "Ge", "Ge", "Ge", "Ge", "Ge", "Ge", "Ge", "Ge", "Ge", "Ge", "Ge", "Ge", "Ge", "Ge", "Ge", "Ge", "Ge", "Ge", "Ge", "Ge", "Ge", "Ge", "Ge", "Ge", "Ge", "Ge", "Ge", "Ge", "Ge", "Ge", "Ge", "Ge", "Ge", "Ge", "Ge", "Ge", "Ge", "Ge", "Ge", "Ge", "Ge", "Ge", "Ge", "Ge", "Ge", "Ge", "Ge", "Ge", "Ge", "Ge", "Ge", "Sc", "Sc", "Sc", "Sc", "Ni", "Ni", "Si", "Si", "Si", "Si", "Ni", "Ni", "Sc", "Sc", "Sc", "Sc", "Ni", "Ni", "Si", "Si", "Si", "Si", "Ni", "Ni", "Sc", "Sc", "Sc", "Sc", "Ni", "Ni", "Si", "Si", "Si", "Si", "Ni", "Ni"], "cartesian_positions_angstrom": [[2.023, 3.214, -17.013], [6.036, 3.214, -17.013], [0.017, 0.434, -16.966], [4.03, 0.434, -16.966], [-1.99, 5.767, -15.865], [2.023, 5.767, -15.865], [0.017, 4.586, -15.604], [4.03, 4.586, -15.604], [2.023, 1.113, -15.164], [6.036, 1.113, -15.164], [0.016, 2.282, -14.751], [4.029, 2.282, -14.751], [2.023, 3.729, -13.853], [-1.991, 3.729, -13.853], [0.018, 6.705, -13.811], [4.031, 6.705, -13.811], [0.016, 2.317, -12.228], [4.03, 2.317, -12.228], [-1.991, 5.797, -11.944], [2.022, 5.797, -11.944], [2.023, 3.43, -11.08], [6.036, 3.43, -11.08], [0.015, 0.051, -11.028], [4.028, 0.051, -11.028], [2.014, 3.456, -8.63], [6.027, 3.455, -8.629], [0.006, 0.018, -8.589], [4.021, 0.018, -8.589], [4.02, 4.63, -7.811], [0.006, 4.63, -7.812], [6.026, 1.161, -7.775], [2.013, 1.161, -7.776], [2.007, 1.158, -5.325], [0.0, 4.634, -5.325], [6.02, 1.158, -5.325], [4.013, 4.634, -5.325], [4.013, 2.317, -4.506], [2.007, 5.793, -4.506], [0.0, 2.317, -4.506], [-2.007, 5.793, -4.506], [4.013, 2.317, -2.048], [2.007, 5.793, -2.048], [0.0, 2.317, -2.048], [-2.007, 5.793, -2.048], [-2.007, 3.476, -1.229], [-4.013, 6.951, -1.229], [2.007, 3.476, -1.229], [0.0, 6.951, -1.229], [6.02, 3.476, 1.229], [4.013, 6.951, 1.229], [2.007, 3.476, 1.229], [0.0, 6.951, 1.229], [0.0, 4.634, 2.048], [2.007, 1.158, 2.048], [4.013, 4.634, 2.048], [6.02, 1.158, 2.048], [0.0, 4.634, 4.506], [2.007, 1.158, 4.506], [4.013, 4.634, 4.506], [6.02, 1.158, 4.506], [2.007, 5.793, 5.325], [4.013, 2.317, 5.325], [-2.007, 5.793, 5.325], [0.0, 2.317, 5.325], [4.007, 2.314, 7.775], [-0.006, 2.314, 7.776], [2.002, 5.797, 7.81], [-2.011, 5.797, 7.81], [2.0, 3.458, 8.588], [6.013, 3.458, 8.588], [4.008, 0.019, 8.626], [-0.006, 0.019, 8.626], [1.992, 3.429, 11.027], [6.005, 3.429, 11.027], [-0.011, 0.051, 11.078], [4.002, 0.051, 11.078], [-0.016, 4.632, 11.938], [3.998, 4.632, 11.938], [1.993, 1.163, 12.224], [6.006, 1.163, 12.224], [1.992, 3.726, 13.812], [-2.021, 3.726, 13.812], [-0.015, 6.705, 13.851], [3.998, 6.705, 13.851], [1.992, 1.197, 14.752], [6.006, 1.197, 14.752], [3.998, 2.365, 15.167], [-0.016, 2.365, 15.167], [1.991, 5.845, 15.601], [-2.022, 5.845, 15.601], [3.998, 4.663, 15.858], [-0.015, 4.663, 15.858], [6.005, 3.048, 16.966], [1.992, 3.048, 16.966], [4.0, 0.266, 17.012], [-0.013, 0.266, 17.012], [1.993, 5.635, 18.051], [-2.021, 5.635, 18.051], [4.0, 4.454, 18.288], [-0.014, 4.454, 18.288], [6.007, 0.964, 18.854], [1.993, 0.964, 18.854], [3.997, 2.165, 19.095], [-0.016, 2.165, 19.095], [-2.019, 3.756, 20.136], [1.994, 3.756, 20.136], [-0.011, 6.542, 20.209], [4.002, 6.542, 20.209], [6.01, 1.179, 21.253], [1.997, 1.179, 21.253], [4.002, 2.38, 21.495], [-0.011, 2.38, 21.495], [1.995, 5.843, 22.058], [-2.018, 5.843, 22.058], [4.002, 4.664, 22.301], [-0.012, 4.664, 22.301]]}, "structure_relaxed_in_r2scan": {"lattice_angstrom": [[8.027, 0.0, 0.0], [-4.013, 6.951, 0.0], [3.978, -0.161, 40.341]], "species": ["Sc", "Sc", "Sc", "Sc", "Ni", "Ni", "Si", "Si", "Si", "Si", "Ni", "Ni", "Sc", "Sc", "Sc", "Sc", "Ge", "Ge", "Ge", "Ge", "Ge", "Ge", "Ge", "Ge", "Ge", "Ge", "Ge", "Ge", "Ge", "Ge", "Ge", "Ge", "Ge", "Ge", "Ge", "Ge", "Ge", "Ge", "Ge", "Ge", "Ge", "Ge", "Ge", "Ge", "Ge", "Ge", "Ge", "Ge", "Ge", "Ge", "Ge", "Ge", "Ge", "Ge", "Ge", "Ge", "Ge", "Ge", "Ge", "Ge", "Ge", "Ge", "Ge", "Ge", "Ge", "Ge", "Ge", "Ge", "Ge", "Ge", "Ge", "Ge", "Ge", "Ge", "Ge", "Ge", "Ge", "Ge", "Ge", "Ge", "Sc", "Sc", "Sc", "Sc", "Ni", "Ni", "Si", "Si", "Si", "Si", "Ni", "Ni", "Sc", "Sc", "Sc", "Sc", "Ni", "Ni", "Si", "Si", "Si", "Si", "Ni", "Ni", "Sc", "Sc", "Sc", "Sc", "Ni", "Ni", "Si", "Si", "Si", "Si", "Ni", "Ni"], "cartesian_positions_angstrom": [[2.019, 3.22, -17.007], [6.032, 3.22, -17.007], [0.014, 0.415, -16.943], [4.027, 0.415, -16.943], [-1.988, 5.783, -15.894], [2.026, 5.783, -15.894], [0.012, 4.6, -15.612], [4.026, 4.6, -15.612], [2.018, 1.106, -15.128], [6.032, 1.106, -15.128], [0.016, 2.288, -14.74], [4.03, 2.288, -14.74], [2.019, 3.775, -13.882], [-1.994, 3.775, -13.882], [0.008, 6.683, -13.808], [4.021, 6.683, -13.808], [0.029, 2.317, -12.237], [4.043, 2.317, -12.237], [-1.978, 5.762, -11.897], [2.035, 5.762, -11.897], [2.028, 3.398, -11.071], [6.042, 3.398, -11.071], [0.021, 0.05, -11.013], [4.034, 0.05, -11.013], [2.023, 3.448, -8.624], [6.036, 3.448, -8.624], [0.007, 0.017, -8.577], [4.02, 0.017, -8.577], [4.026, 4.627, -7.813], [0.013, 4.627, -7.813], [6.023, 1.159, -7.766], [2.01, 1.159, -7.765], [2.007, 1.158, -5.325], [0.0, 4.634, -5.325], [6.02, 1.158, -5.325], [4.013, 4.634, -5.325], [4.013, 2.317, -4.506], [2.007, 5.793, -4.506], [0.0, 2.317, -4.506], [-2.007, 5.793, -4.506], [4.013, 2.317, -2.048], [2.007, 5.793, -2.048], [0.0, 2.317, -2.048], [-2.007, 5.793, -2.048], [-2.007, 3.476, -1.229], [-4.013, 6.951, -1.229], [2.007, 3.476, -1.229], [0.0, 6.951, -1.229], [6.02, 3.476, 1.229], [4.013, 6.951, 1.229], [2.007, 3.476, 1.229], [0.0, 6.951, 1.229], [0.0, 4.634, 2.048], [2.007, 1.158, 2.048], [4.013, 4.634, 2.048], [6.02, 1.158, 2.048], [0.0, 4.634, 4.506], [2.007, 1.158, 4.506], [4.013, 4.634, 4.506], [6.02, 1.158, 4.506], [2.007, 5.793, 5.325], [4.013, 2.317, 5.325], [-2.007, 5.793, 5.325], [0.0, 2.317, 5.325], [4.011, 2.319, 7.765], [-0.002, 2.319, 7.765], [1.995, 5.802, 7.813], [-2.019, 5.802, 7.813], [2.001, 3.46, 8.577], [6.014, 3.461, 8.577], [3.998, 0.03, 8.625], [-0.015, 0.03, 8.625], [1.988, 3.432, 11.014], [6.001, 3.432, 11.014], [-0.019, 0.085, 11.072], [3.994, 0.085, 11.072], [-0.026, 4.671, 11.899], [3.987, 4.671, 11.899], [1.98, 1.167, 12.237], [5.993, 1.167, 12.237], [2.002, 3.753, 13.808], [-2.012, 3.753, 13.808], [-0.01, 6.662, 13.881], [4.004, 6.662, 13.881], [1.994, 1.197, 14.739], [6.007, 1.197, 14.739], [4.005, 2.378, 15.128], [-0.008, 2.378, 15.128], [1.998, 5.836, 15.612], [-2.015, 5.836, 15.612], [3.998, 4.653, 15.89], [-0.016, 4.653, 15.89], [6.01, 3.074, 16.944], [1.997, 3.074, 16.944], [4.005, 0.267, 17.008], [-0.008, 0.267, 17.008], [1.992, 5.687, 18.098], [-2.021, 5.687, 18.098], [4.003, 4.485, 18.278], [-0.01, 4.485, 18.278], [6.018, 0.998, 18.891], [2.005, 0.998, 18.891], [4.015, 2.197, 19.014], [0.002, 2.197, 19.014], [-2.019, 3.736, 20.127], [1.994, 3.736, 20.127], [-0.017, 6.547, 20.215], [3.996, 6.547, 20.215], [5.989, 1.136, 21.328], [1.976, 1.136, 21.328], [3.985, 2.333, 21.452], [-0.028, 2.333, 21.452], [1.986, 5.798, 22.062], [-2.027, 5.798, 22.062], [3.998, 4.596, 22.248], [-0.016, 4.596, 22.248]]}}], "notes_on_the_results": {"notes": ["at electron barriers under 0.28 eV the Fermi level is inside r²SCAN's own conduction band, whose electrons may hold the barrier up", "the search could add or remove atoms at the chemical potentials given, as if from a reservoir, and the interface energy includes what that gained; had the two crystals been their only source, with pure elements left over, the same cells would give 1.09 J/m², or less if those elements reacted in turn"]}, "run_times": ["structure search with the learned potential PET-MAD (116 atoms): 567 s on 16 vCPUs (AMD EPYC).", "r²SCAN relaxation in our DFT code (116 atoms): 276 s on 16 vCPUs (Intel Xeon).", "r²SCAN single point in our DFT code (116 atoms): 383 s on 16 vCPUs (AMD EPYC)."]}